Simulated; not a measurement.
{"formula": "Ru2MnGa", "space_group": "Fm-3m", "property": "relaxed structure and ground state", "method": {"name": "r²SCAN", "program": "VASP 6.6.1", "in_general": "The crystal is relaxed with density functional theory in VASP, a plane-wave PAW code, using r²SCAN, a meta-GGA functional, with spin. DFT starts from a learned potential's guess (PET-MAD or PET-OMat) where that lies near the starting structure, and from the starting structure too where the guess goes far. A few collinear magnetic orders are tried wherever a moment survives, and the relaxation keeps the starting symmetry unless such an order lowers it. All this is at 0 K, for perfectly ordered crystals, without zero-point energy, spin–orbit coupling, a Hubbard U or long-range dispersion forces. VASP gives the energies, forces and stresses, and our own optimiser moves the atoms and the cell, with the stress corrected for the finite cutoff.", "caveats": ["In our tests r²SCAN made most magnetic metals' net moments too large, a few by over half. A weak moment can be several times too large, and even a large one may not be real."]}, "notes": ["In our tests r²SCAN made most magnetic metals' net moments too large, a few by over half. A weak moment can be several times too large, and even a large one may not be real."], "structure": {"cell": {"a": 5.96}, "sites": [["Ru", "8c", 0.25, 0.25, 0.25], ["Mn", "4a", 0, 0, 0], ["Ga", "4b", 0.5, 0.5, 0.5]], "relaxed_in": "r²SCAN", "starting_structure": "a calculated one from the Materials Cloud three-dimensional crystals database, as copied in the data set Massive Atomic Diversity", "before_relaxation": {"space_group": "Fm-3m", "cell": {"a": 5.913}, "sites": [["Ru", "8c", 0.25, 0.25, 0.25], ["Mn", "4a", 0, 0, 0], ["Ga", "4b", 0.5, 0.5, 0.5]]}}, "values": {"volume_Å3_per_atom": 13.23, "density_g_per_cm3": 10.26, "formation_energy_eV_per_atom": -0.333, "cohesive_energy_eV_per_atom": 4.99, "band_gap_eV": 0.0, "magnetic_order": "antiferromagnetic", "net_spin_moment_μB_per_formula_unit": 0.0, "largest_atomic_spin_moment_μB": 3.02}, "notes_on_the_results": {"notes": ["Relaxed Ru₂MnGa: space group Fm-3m, 4 atoms in the primitive cell, 13.23 Å³ per atom, 10.26 g/cm³", "Neighbours: Ru has 4 Mn at 2.58 Å, 4 Ga at 2.58 Å and 6 Ru at 2.98 Å. Mn has 8 Ru at 2.58 Å and 6 Ga at 2.98 Å. Ga has 8 Ru at 2.58 Å and 6 Mn at 2.98 Å.", "Formation energy: −0.333 eV per atom, from hcp Ru (space group P6_3/mmc), antiferromagnetic δ-Mn (space group Im-3m, lower in r²SCAN than its usual form) and α-Ga (space group Cmce).", "Cohesive energy: 4.99 eV per atom, from free atoms. The elements' own are Ru 6.29, Mn 3.23, Ga 2.84. These all leave out spin–orbit coupling, which usually lowers a free atom's energy more than a bound one's, and so would probably lower the crystal's cohesive energy by up to about 0.12 eV per atom.", "Magnetism: antiferromagnetic, with no net moment. Spins are opposed in half of the Mn–Mn pairs at 4.21 Å and in all at 5.96 Å. The spins form alternating (111) layers, 3.4 Å apart. The moments within atomic spheres, whose radii are about 0.4 of each atom's shortest bond and so grow with it, are Ru ±0.06, Mn ±3.02 μB.", "This is the lowest state found from six collinear starts. On the structure relaxed from parallel spins, rougher runs with fewer k-points give the states these energies in meV per Mn, by the share of Mn–Mn pairs that are opposed: this order (half at 4.21 Å and all at 5.96 Å), −39; 2/3 at 4.21 Å and none at 5.96 Å, −19.0; 2/3 at 4.21 Å and 1/3 at 5.96 Å, −18.2; parallel, 0. With each relaxed and with the full k-points, this state lies 44 meV per Mn below parallel spins. The list leaves out the state without moments, which lies at +1678.", "Band gap (r²SCAN): none, so it is a metal. The density of states at the Fermi level, averaged over about 0.1 eV, is 0.43 per eV per atom."]}, "run_times": {"this_calculation": ["VASP, r²SCAN single point, 9 runs (light settings): from 55 s (4 atoms, 5×5×5 k-mesh, spin-polarised) to 39 min (16 atoms, 128 k-points, spin-polarised) on 4 vCPUs, summing to 69 min.", "VASP, r²SCAN single point (8 atoms, 500 k-points, spin-polarised): 5.0 min on 16 vCPUs (AMD EPYC).", "The learned potential PET-OMat, finite-difference Hessian to precondition DFT's relaxation, 3 runs: from 11 s (8 atoms) to 14 s (4 atoms) on 4 vCPUs (AMD EPYC), summing to 38 s.", "VASP, r²SCAN relaxation (4 atoms, 7×7×7 k-mesh, spin-polarised, 1 step): 2.6 min on 4 vCPUs (Intel Xeon).", "VASP, r²SCAN relaxation, 2 runs (spin-polarised, 2 steps): 2.7 min (4 atoms, 13×13×13 k-mesh) and 6.9 min (8 atoms, 196 k-points) on 16 vCPUs.", "VASP, r²SCAN single point with band energies (8 atoms, 500 k-points, bands at 150 k-points, spin-polarised): 13 min on 16 vCPUs (AMD EPYC).", "Together these used 12 vCPU-hours."]}}